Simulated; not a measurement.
{"formula": "PdCr3S6", "space_group": "R-3", "property": "magnetic ground state among collinear orders", "method": {"name": "r²SCAN", "program": "dft", "known_error": "On metals of V to Ni other than oxides and halides in our tests, it told rightly whether a magnet has a net moment or is an antiferromagnet in 82 of 96, made strong magnets' net moments 14% too large on average, and gave moments to 13 of 22 that have no magnetic order. Its competing phases and elements may have used any of our builds. Put on one zero, their energies agreed within 0.13 meV per atom in nine of ten, but about one magnetic run in fifty ended in another state."}, "notes": ["The moments are spins alone, and a site's is that within a sphere whose radius is about 0.4 of its atom's shortest bond.", "A label such as Cr1 counts that element's sites, in the structure's order.", "Moments that are too large can reverse the polarisation's sign, as they do in iron.", "In our tests r²SCAN made most magnetic metals' net moments too large, a few by over half. A weak moment can be several times too large, and even a large one may not be real.", "Without a U, r²SCAN can turn an insulating sulfide or selenide with moments into a metal, as r²SCAN did GaV₄S₈ in our tests, though most such metals had no gap in HSE06 either."], "caution": "Some of these results are doubtful; see the notes after them.", "values": {"magnetic_order": "ferrimagnetic", "kind_of_order_is_decided_in_this_method": false, "net_moment_μB_per_formula_unit": 2.05, "magnetisation_T": 0.14, "site_moments_μB": {"Pd": -0.31, "Cr1": -2.68, "Cr2": 2.57, "S": -0.06}, "spin_polarisation_at_fermi_level_percent": -83, "list_of_orders": [{"order": "parallel spins", "energy_meV_per_magnetic_atom": 0}, {"order": "spins opposed in none of the Cr1–Cr2 pairs at 3.47 Å, none of the Cr2–Cr2 pairs at 3.48 Å and all of the Cr1–Cr2 pairs at 5.50 Å", "energy_meV_per_magnetic_atom": 1.6}, {"order": "the ground state's order (spins opposed in all of the Cr1–Cr2 pairs at 3.47 Å, none of the Cr2–Cr2 pairs at 3.48 Å and all of the Cr1–Cr2 pairs at 5.50 Å)", "energy_meV_per_magnetic_atom": 8.3}]}, "structure": {"cell": {"a": 5.947, "c": 17.275}, "sites": [["Pd", "3a", 0, 0, 0], ["Cr", "3b", 0, 0, 0.5], ["Cr", "6c", 0, 0, 0.1763], ["S", "18f", 0.0091, 0.3498, 0.7562]], "relaxed_in": "r²SCAN", "starting_structure": "a calculated one from the Alexandria database"}, "ground_state": {"method": "r²SCAN", "program": "dft", "energy_above_hull_meV_per_atom": 73}, "notes_on_the_results": {"notes": ["By their coarse meshes of k-points, the list's energies can be several meV off.", "The polarisation is averaged over about 0.1 eV, and is negative since it favours the minority spin.", "The magnetic order is undecided, since the lowest states are too close to rank with confidence. One of them has a net moment of 8.1 μB per formula unit, and the values are for another. Spins are opposed in all of the Cr1–Cr2 pairs at 3.44 Å and in none of the Cr2–Cr2 pairs at 3.45 Å.", "This is the lowest state found from 12 collinear starts. The list's distances and energies, per Cr, are from rougher runs with fewer k-points, on the structure relaxed from parallel spins. With the two compared states relaxed and with the full k-points, this state lies 0.6 meV per Cr below parallel spins. The list leaves out further states, from +12.7 up.", "It isn't a half-metal: the majority spin has a gap of 0.08 eV, but the Fermi level lies 0.28 eV above it."]}}